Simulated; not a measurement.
{"formula": "Rb2LaGaO4", "space_group": "I-4", "property": "refractive index and optical absorption", "method": {"name": "r²SCAN by independent particles, moved to HSE06's gap, without excitons, local fields, phonons or spin–orbit coupling", "program": "dft", "known_error": "In our tests on 54 crystals with direct gaps over 1.2 eV, it missed the refractive index measured below the gap by 3% on average, while Abbe numbers were about a quarter too high, and absorption near the edge was often only half the measured."}, "notes": ["r²SCAN misplaces the f levels of La, so the transitions from or to them are unreliable.", "The remaining notes are on the crystal's structure and ground state.", "The gap in r²SCAN is typically 20 to 30% too narrow, by our tests."], "structure": {"cell": {"a": 6.173, "c": 8.362}, "sites": [["Rb", "2a", 0, 0, 0], ["Rb", "2c", 0, 0.5, 0.25], ["La", "2b", 0, 0, 0.5], ["Ga", "2d", 0, 0.5, 0.75], ["O", "8g", 0.1435, 0.2843, 0.6356]], "relaxed_in": "r²SCAN", "starting_structure": "a calculated one from the Alexandria database"}, "values": {"refractive_index_at_long_wavelengths": 1.74, "electronic_permittivity": 3.04, "refractive_index_at_589_nm": 1.77, "refractive_index_at_589_nm_by_polarisation": {"across c": 1.78, "along c": 1.75}, "birefringence_at_long_wavelengths": 0.028, "birefringence_at_589_nm": 0.028, "abbe_number": 38, "onset_of_direct_absorption_at_1_per_μm_eV": 5.03, "onset_above_band_gap_eV": 0.53, "onset_of_direct_absorption_at_10_per_μm_eV": 5.7, "direct_absorption_at_589_nm_per_μm": 0, "efficiency_of_an_ideal_solar_cell_0.5_μm_thick_by_direct_absorption_percent": 0.0}, "ground_state": {"method": "r²SCAN", "program": "dft", "energy_above_hull_meV_per_atom": 83, "magnetic_order": "none"}, "notes_on_the_results": {"notes": ["Every transition is moved up by 0.94 eV, which makes the least direct gap 4.65 eV, as in HSE06. The band gap in HSE06 is 4.50 eV, and without phonons nothing is absorbed between the two.", "The transition across r²SCAN's least direct gap, at Γ, is weak: its Kane energy 2|p|²/m is 0.06 eV, as a mean over polarisations (0.09 across c and 0.00 along c). That is summed over the 2 transitions within about 0.03 eV of the lowest. The first transition at that point whose mean Kane energy is 1 eV or more lies 0.83 eV higher.", "Direct absorption that is under 1 per μm, but can still matter in a thick piece, begins at the least direct gap of 4.65 eV.", "Some polarisation reaches 1 per μm at 4.94 eV, and at 5.16 eV all of them do, a spread of 0.22 eV. By axis, it is first reached at 5.16 eV across c and 4.94 eV along c.", "Up to 12 eV, the mean ε₂, smoothed by 0.1 eV, has a peak of 4.1 at 8.1 eV.", "The onsets share the error of HSE06's gap. In our tests on crystals other than halides to which it gave 4 to 6 eV, HSE06 missed 14 measured band gaps by 0.4 eV on average, nearly always too narrow, and 28 edges of absorption by as much, either way."]}, "run_times": {"this_property": ["HSE06 single point with band energies (8 atoms, 3×3×3 k-mesh, bands at 5 k-points): 13 s on 16 vCPUs (Intel Xeon).", "r²SCAN single point with independent-particle optics (8 atoms, 5×5×5 k-mesh, 77 bands, k·p interpolation between the k-points): 24 s on 4 vCPUs (Intel Xeon).", "r²SCAN single point with independent-particle optics (8 atoms, 5×5×5 k-mesh, 1 k-point for the optics, 29 empty bands): 11 s on 4 vCPUs (Intel Xeon).", "Together these used 5.8 vCPU-minutes."]}}